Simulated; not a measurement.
{"formula": "CaYPt4", "space_group": "F-43m", "property": "orbital make-up of the electronic states", "method": {"name": "r²SCAN, with Löwdin's projections of the states", "program": "our DFT code", "known_error": "In our tests on 61 crystals, our DFT code and VASP agreed within 0.05 eV on a centre and 1 point on a share nine times in ten, but another choice of orbitals often changes a share by 10 to 60% of itself, and typically moves a centre by 0.1 eV, or by 0.3 for an early metal's d and 0.7 for a metal's p."}, "notes": ["Our DFT code projects the states on free atoms' orbitals, made orthogonal by Löwdin's method, and our own script averages over energy, so counts and shares are approximate.", "A shell's centre is the mean energy of the middle 80% of its filled states, over all its element's atoms, and its marks are the means around their 10% and 90% points. Its count includes its share of the bonds, so a formally empty shell has one too.", "Energies are from the Fermi level, and states are counted down to −12 eV, or −17 for Y 4d. A shell may have gaps between its marks, so its centre is a mean and needn't be a level. Weight in a distant band can pull a mark far out, and the centre too.", "Densities of states are of both spins, and are converged to about 5%, except beside narrow peaks and in dips. Those at the Fermi level are averaged over about 0.1 eV, so beside a steep edge they take in its tail.", "The rest of the states lies in shells that aren't named, such as most elements' outer s, or in no orbital, as between the atoms. Most metals' empty p shells aren't projected on, so their neighbours' counts and shares take in part of that weight.", "The empty d shell of Ca is projected on for the shares, and not for the counts.", "The d shells of Ca and Y are wide enough to take in part of the neighbours' states, so their weight in the filled states and at the Fermi level can be too high.", "These states are calculated without spin–orbit coupling, which would split Pt 5d."], "structure": {"cell": {"a": 7.645}, "sites": [["Ca", "4a", 0, 0, 0], ["Y", "4c", 0.25, 0.25, 0.25], ["Pt", "16e", 0.6252, 0.6252, 0.6252]], "relaxed_in": "r²SCAN", "starting_structure": "a calculated one from the Alexandria database"}, "values": {"filled_shells": {"Y 4d": {"electrons_per_atom": 2.1, "centre_eV": -3.02, "lower_mark_eV": -5.7, "upper_mark_eV": -0.3}, "Pt 5d": {"electrons_per_atom": 9.0, "centre_eV": -3.48, "lower_mark_eV": -5.5, "upper_mark_eV": -1.3}}, "states_at_the_fermi_level_per_eV_per_atom": 0.71, "mean_states_per_eV_per_atom_in_ranges_from_the_fermi_level": {"−1.5 to 0 eV": 0.61, "−0.3 to 0 eV": 0.88, "0 to 0.3 eV": 0.43, "0 to 1.5 eV": 0.41}, "shares_at_the_fermi_level_percent": {"Pt 5d": 51, "Y 4d": 16, "Ca 3d": 7, "the rest": 27}, "states_at_the_fermi_level_per_eV_per_atom_of_its_element": {"Ca 3d": 0.28, "Y 4d": 0.68, "Pt 5d": 0.54}}, "ground_state": {"method": "r²SCAN", "program": "our DFT code", "energy_above_hull_meV_per_atom": 22, "magnetic_order": "none"}, "notes_on_the_results": {"notes": ["Within 1.5 eV of the Fermi level the density of states, per eV and atom and averaged over about 0.1 eV, is highest (1.16) at −1.45 eV. Within 1.5 eV of the Fermi level it is lowest (0.23) at +1.30 eV."]}, "run_times": {"this_property": ["Our DFT code, r²SCAN single point with density of states, 2 runs (6 atoms, 8×8×8 k-mesh, 15×15×15 k-mesh for the density of states): 23 to 41 s each on 4 vCPUs (AMD EPYC).", "Of these, the runs added for the analysis of the shells (methods run: r²SCAN) used 92 vCPU-seconds.", "Of these, the runs added for the analysis of the Fermi level (methods run: r²SCAN) used 2.7 vCPU-minutes.", "A calculation may also rest on runs that weren't added for it."]}}